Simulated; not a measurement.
{"formula": "Li2Ba2TeO6", "space_group": "R-3m", "property": "spin–orbit splittings at the band edges", "method": {"name": "r²SCAN with spin–orbit coupling", "program": "dft", "known_error": "In our tests on 11 semiconductors with no atom heavier than tellurium, r²SCAN's split-off energies were typically 5% under the measured ones (in Carrier and Wei, arXiv:cond-mat/0403409), while its gaps are usually too narrow, and its spin splittings have had only one test against measurement (Sakano et al., arXiv:1205.3005)."}, "notes": ["The bands, and so the gap, were made self-consistent with spin–orbit coupling, with no atom moved.", "The crystal has an inversion, which with time reversal keeps every level twofold, so no band's spins are split.", "The remaining notes are on the crystal's structure and ground state.", "The gap in r²SCAN is typically 20 to 30% too narrow, by our tests."], "values": {"r²SCAN_gap_without_the_coupling_eV": 3.59, "r²SCAN_gap_with_the_coupling_eV": 3.6, "valence_top_at": "Γ", "conduction_bottom_at": "Γ", "valence_spin_splitting_meV": 0, "valence_spin_splitting_coefficient_α_eV_Å": 0, "conduction_spin_splitting_meV": 0, "conduction_spin_splitting_coefficient_α_eV_Å": 0}, "structure": {"cell": {"a": 5.789, "c": 15.433}, "sites": [["Li", "6c", 0, 0, 0.4215], ["Ba", "6c", 0, 0, 0.2321], ["Te", "3a", 0, 0, 0], ["O", "18h", 0.1548, 0.8452, 0.0744]], "relaxed_in": "r²SCAN", "starting_structure": "a calculated one from the Alexandria database"}, "ground_state": {"method": "r²SCAN", "program": "dft", "energy_above_hull_meV_per_atom": 4, "magnetic_order": "none"}, "notes_on_the_results": {"notes": ["Without the coupling, the valence edge at Γ has three levels within 80 meV. With it, the second pair of levels there lies 74 meV lower than the first, and the third 88 meV lower. The closest fit to one threefold level has a split-off energy of 20 meV. That doesn't count as a value, since unrelated levels can fit so small an energy by chance.", "Without the coupling, the conduction edge isn't a threefold level that lies clear of the other bands, so it gets no split-off energy."]}, "run_times": {"this_property": ["r²SCAN+SOC single point with band energies (11 atoms, 4×4×4 k-mesh, with a search for the band edges over many further k-points): 4 s on 16 vCPUs (AMD EPYC)."]}}